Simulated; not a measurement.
{"fragment": "Al(CH3CH(CH2)CH3)I2", "formula": "AlC4H9I2", "abbreviations": {"CH3CH(CH2)CH3": "isobutyl, C4H9"}, "face": "γ-TiAl(110)", "about": "Part of a network of reactions for the thermal atomic layer deposition of TiAl on itself. The slab was cut from the crystal at rev-vdW-DF2's lattice (a = 2.808, c = 4.064 Å), and is 8.4 Å thick, with its lowest 57% of atoms held and Al outermost. Its indices are those of the usual four-atom cell, whose a is √2 times that one. In rev-vdW-DF2 it had the lowest surface energy, by only 1 to 3%, of 8 endings of 5 low-index faces that aren't polar, each in its smallest cell, at chemical potentials midway between those of the film's equilibria with its two neighbouring solids. In rev-vdW-DF2's tests of this slab with Cl, CO and an adatom, a finer k-mesh than the energies' moved an energy of adsorption by up to 0.02 eV (1.3%), a wider cell (where the site was the same) by 0.02 eV (1.4%), and more held layers by 0.09 eV (6.0%), where the percentages are of those energies' mean size. The film is taken to be this form of the crystal, though it may grow in another, or be amorphous. The clean slab has no moment in rev-vdW-DF2, but r²SCAN+rVV10 has a magnetic state that is 5 meV an atom lower, which isn't used.", "method": "Plane-wave PAW DFT. rev-vdW-DF2 made the structures and vibrations, from starts that learned potentials proposed, and r²SCAN+rVV10, optB88-vdW and RPBE are single points on those structures. optB88-vdW is close kin to rev-vdW-DF2, so their agreement shows little, and RPBE has no dispersion, so it binds large fragments too weakly. A star marks what is adsorbed. Each fragment is alone in its cell on a clean face, where a film that grows is crowded and rough. Energies are electronic, with no zero-point energy unless they say so. The slab is Al48Ti36, with its lowest 48 atoms held, in a cell of 1.37 nm² by 27.5 Å, with a dipole correction. Its k-mesh is 2×2 shifted for structures and 3×3 for energies, which are extrapolated from a Gaussian smearing of 0.2 eV. Each energy had a search for lower electronic states. rev-vdW-DF2's also tested for a magnet, and the other methods have spin only where it found one. Free molecules and solids were relaxed in rev-vdW-DF2 too, in cells and meshes of their own, and each method has one cutoff for them and the slab. Atoms count as bonded within 1.22 times the sum of their covalent radii plus 0.1 Å, and hollows of different stacking aren't told apart. Wavenumbers are with the slab held still, so by the reduced mass the stretch of a bond to one of its atoms is too low, by up to about half where that atom is much the lighter.", "search": "The learned potential PET-MAD relaxed 112 starts, which were made by docking it at random sites. It then tried 96 changes to the lowest. Another learned potential relaxed 144 more starts. DFT relaxed 6 of the proposed structures.", "known_errors": ["Against 9 binding energies of H, O and small molecules on Ru, Rh and Ir, derived from measurements, the mean absolute error was 0.33 eV (29% of the mean size) in rev-vdW-DF2, 0.49 (43%) in r²SCAN+rVV10, 0.33 (29%) in optB88-vdW and 0.29 (25%) in RPBE. In rev-vdW-DF2, all of them were too strong. RPBE's error is mostly that of NH₃ and two alkanes, which it binds too weakly or not at all. In rev-vdW-DF2, 7 differences between them of over 0.2 eV (0.61 on average) were 25% off, and 100% had the right sign. So rev-vdW-DF2 missed our pass mark (0.2 eV and 25%, with differences under 50% off and 85% right in sign). Trends between faces are barely tested. No measured case had a halogen, a precursor or a large ligand, or was on Mo or a compound.", "In all 26 whole reactions that were checked against tabulated enthalpies (of metal halides, carbonyls and RuO₄), all four methods put the way from the gaseous precursor to the film too far uphill, by a mean 1.6 to 1.9 eV a molecule (47% to 57% of the mean size). Their spread doesn't show this error, and how it's shared among the steps is unknown.", "A random 75 early fragments were searched again, about three times as hard and from another seed. In rev-vdW-DF2 that found a state over 0.1 eV lower (3% of a mean formation energy) in 6 of them, by at most 0.8 eV. The larger ones among them had had about 50 to 65 starts on PET-MAD, where later ones have 112."], "first_starts_that_became_something_else_on_PET-MAD": {"Al(CH3CH(CH2)CH3)I* + I*": 51, "Al(CH3CH(CH2)CH3)* + 2 I*": 10}, "adsorption_energy_eV": {"reaction": "Al(CH3CH(CH2)CH3)I2(g) → Al(CH3CH(CH2)CH3)I2*", "rev-vdW-DF2": -1.98, "r²SCAN+rVV10": -2.08, "optB88-vdW": -2.01, "RPBE": -0.84, "range": "1.24 eV, 72% of their mean size (0.10 eV without RPBE)", "signs": "agree"}, "formation_energy_eV": {"reaction": "Al(solid) + 4 CH4(g) + 2 HI(g) → Al(CH3CH(CH2)CH3)I2* + 4.5 H2(g)", "rev-vdW-DF2": -1.38, "r²SCAN+rVV10": -1.24, "optB88-vdW": -1.63, "RPBE": 0.39, "range": "2.02 eV, 174% of their mean size (0.39 eV without RPBE)", "signs": "differ, but only by RPBE's"}, "desorption": {"about": "Whole, by detailed balance with an ideal gas, assuming that every collision sticks with no barrier, on 15 sites a nm². It may react sooner. The adsorbate's atoms vibrate harmonically on a rigid slab, with imaginary modes and those under 50 cm⁻¹ raised to that, which understates the entropy of what is loosely bound.", "°C": [200, 300, 400], "rev-vdW-DF2_zero_point_change_on_adsorbing_eV": -0.0, "free_energy_of_adsorption_at_10_Pa_eV": {"rev-vdW-DF2": [-0.55, -0.26, 0.03], "r²SCAN+rVV10": [-0.65, -0.36, -0.08], "optB88-vdW": [-0.57, -0.28, 0.0], "RPBE": [0.59, 0.88, 1.16]}, "log10_rate_constant_per_s": {"rev-vdW-DF2": [-2.2, 1.3, 3.8], "r²SCAN+rVV10": [-3.3, 0.4, 3.0], "optB88-vdW": [-2.5, 1.1, 3.6], "RPBE": [9.9, 11.3, 12.3], "range": [13.2, 10.9, 9.3], "range_without_RPBE": [1.1, 0.9, 0.8]}}, "in_rev-vdW-DF2": {"bonded": "Al to 4 Al and 1 Ti; I to 1 Al (×2)", "bonds_to_the_slab_Å": {"Al1–Ti(s)": [2.76], "Al1–Al(s)": [2.94, 2.94, 2.95, 2.96], "I15–Al(s)": [2.7], "I16–Al(s)": [2.72]}, "own_bonds_Å": {"Al1–C2": 2.01, "C2–C5": 1.53, "C5–C7": 1.53, "C5–C11": 1.53, "Al1–I15": 3.02, "Al1–I16": 2.9}, "bader_charge_e": -1.04, "bader_charges_e": {"Al1": 1.09, "C2": -0.66, "C5": 0.09, "C7": 0.03, "C11": 0.02, "I15": -0.71, "I16": -0.71}, "work_function_eV": {"clean": 4.29, "with_it": 4.66}, "d_band_centre_of_the_bonded_atoms_when_clean_eV": 1.13, "largest_move_of_a_slab_atom_Å": 0.19, "wavenumbers_cm-1": "20 23 32 41 52 63 90 92 98 110 127 149 182 228 244 281 330 377 415 591 647 812 896 929 938 997 1041 1135 1147 1183 1290 1303 1340 1360 1381 1421 1435 1446 1450 2871 2896 2905 2924 2925 2958 2987 2993 3003", "structure_Å": "Al1 0.00 0.00 1.56; C2 0.22 1.49 2.88; H3 1.27 1.39 3.22; H4 0.18 2.42 2.27; C5 -0.71 1.65 4.09; H6 -0.83 0.66 4.58; C7 -0.11 2.61 5.12; H8 -0.76 2.73 6.00; H9 0.04 3.61 4.68; H10 0.87 2.25 5.48; C11 -2.10 2.14 3.67; H12 -2.78 2.22 4.53; H13 -2.02 3.14 3.20; H14 -2.57 1.46 2.94; I15 2.12 -1.70 2.86; I16 -1.97 -1.67 2.86; Ti(s) 0.02 -0.10 -1.20; Al(s) 2.12 1.32 -0.04; Al(s) -2.09 1.32 -0.03; Al(s) -2.10 -1.50 0.15; Al(s) 2.13 -1.50 0.17"}, "doubts": ["Some of these results are doubtful; see the notes after them."], "notes_on_the_results": {"doubts": ["In DFT 4 of its 6 starts didn't stay whole, and the lowest of those became Al(CH3CH(CH2)CH3)I* + I*, so this minimum may be a high and short-lived one, whose energy is no guide to how strongly the face binds it."]}, "run_times": ["a search for a fragment's poses with the learned potential PET-MAD (100 atoms): 1,269 s on 16 vCPUs (AMD EPYC).", "relaxations with a learned potential, and not DFT (100 atoms): 56 s on one shared H100.", "rev-vdW-DF2 relaxation of a slab, 7 runs (84 to 100 atoms): 24 to 663 s each on 16 vCPUs (AMD EPYC, Intel Xeon).", "rev-vdW-DF2 single point on a slab, with a search for lower electronic states, 3 runs (84 to 100 atoms): 22 to 1,016 s each on 16 vCPUs (AMD EPYC, Intel Xeon).", "r²SCAN+rVV10 single point on a slab, with a search for lower electronic states, 2 runs (84 to 100 atoms): 122 to 142 s each on 16 vCPUs (AMD EPYC).", "optB88-vdW single point on a slab, with a search for lower electronic states, 2 runs (84 to 100 atoms): 37 to 122 s each on 16 vCPUs (AMD EPYC, Intel Xeon).", "RPBE single point on a slab, with a search for lower electronic states, 2 runs (84 to 100 atoms): 27 to 49 s each on 16 vCPUs (AMD EPYC).", "rev-vdW-DF2 force constants of an adsorbate by finite differences in the DFT code, 3 runs (100 atoms): 469 to 1,542 s each on 16 vCPUs (AMD EPYC, Intel Xeon)."]}